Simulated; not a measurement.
{"formula": "Pd2InSi", "space_group": "Pmmn", "property": "orbital make-up of the electronic states", "method": {"name": "r²SCAN, with Löwdin's projections of the states", "program": "our DFT code", "known_error": "In our tests on 61 crystals, our DFT code and VASP agreed within 0.05 eV on a centre and 1 point on a share nine times in ten, but another choice of orbitals often changes a share by 10 to 60% of itself, and typically moves a centre by 0.1 eV, or by 0.3 for an early metal's d and 0.7 for a metal's p."}, "notes": ["Our DFT code projects the states on free atoms' orbitals, made orthogonal by Löwdin's method, and our own script averages over energy, so counts and shares are approximate.", "A shell's centre is the mean energy of the middle 80% of its filled states, over all its element's atoms, and its marks are the means around their 10% and 90% points. Its count includes its share of the bonds, so a formally empty shell has one too.", "Energies are from the Fermi level, and states are counted down to −12 eV, or −17 for In 5s, In 5p and Si 3p. A shell may have gaps between its marks, so its centre is a mean and needn't be a level. Weight in a distant band can pull a mark far out, and the centre too.", "Densities of states are of both spins, and are converged to about 5%, except beside narrow peaks and in dips. Those at the Fermi level are averaged over about 0.1 eV, so beside a steep edge they take in its tail.", "The rest of the states lies in shells that aren't named, such as most elements' outer s, or in no orbital, as between the atoms. Most metals' empty p shells aren't projected on, so their neighbours' counts and shares take in part of that weight.", "These states are calculated without spin–orbit coupling, which would split In 5p."], "values": {"filled_shells": {"Pd 4d": {"electrons_per_atom": 9.3, "centre_eV": -4.01, "lower_mark_eV": -5.8, "upper_mark_eV": -2.3}, "In 5s": {"electrons_per_atom": 1.2, "centre_eV": -5.52, "lower_mark_eV": -7.6, "upper_mark_eV": -1.6}, "In 5p": {"electrons_per_atom": 1.9, "centre_eV": -3.13, "lower_mark_eV": -7.5, "upper_mark_eV": -0.6}, "Si 3p": {"electrons_per_atom": 2.6, "centre_eV": -4.29, "lower_mark_eV": -6.6, "upper_mark_eV": -0.7}}, "states_at_the_fermi_level_per_eV_per_atom": 0.28, "mean_states_per_eV_per_atom_in_ranges_from_the_fermi_level": {"−1.5 to 0 eV": 0.38, "−0.3 to 0 eV": 0.29, "0 to 0.3 eV": 0.29, "0 to 1.5 eV": 0.26}, "shares_at_the_fermi_level_percent": {"Si 3p": 29, "In 5p": 27, "Pd 4d": 25, "In 5s": 6, "the rest": 13}, "states_at_the_fermi_level_per_eV_per_atom_of_its_element": {"Pd 4d": 0.14, "In 5s": 0.066, "In 5p": 0.3, "Si 3p": 0.33}}, "structure": {"origin_choice": 2, "cell": {"a": 3.57, "b": 6.098, "c": 6.413}, "sites": [["Pd", "4e", 0.25, 0.0043, 0.1888], ["In", "2a", 0.25, 0.25, 0.5651], ["Si", "2b", 0.25, 0.75, 0.9007]], "relaxed_in": "r²SCAN", "starting_structure": "a calculated one from the Alexandria database"}, "ground_state": {"method": "r²SCAN", "program": "our DFT code", "energy_above_hull_meV_per_atom": 49, "magnetic_order": "none"}, "notes_on_the_results": {"notes": ["Within 1.5 eV of the Fermi level the density of states, per eV and atom and averaged over about 0.1 eV, is highest (0.57) at −1.10 eV. Within 1.5 eV of the Fermi level it is lowest (0.24) at +0.95 eV.", "The remaining notes are on the crystal's structure and ground state.", "The crystal lies 49 meV per atom above another structure of this formula, one built by analogy with a form of Pd₂InSb, in space group P2_1/c."]}, "run_times": {"this_property": ["Our DFT code, r²SCAN single point with density of states (8 atoms, 360 k-points, 1,980-point k-mesh for the density of states): 27 s on 16 vCPUs (Intel Xeon)."]}}